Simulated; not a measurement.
{"material": "amorphous SiO₂ on monolayer WS₂", "family": "amorphous insulators on monolayer channels", "design": {"channel": "WS2", "host": "Si", "guest": "Si", "share": 0.1, "nitrogen": 0}, "what": "one periodic stack of amorphous SiO₂ and monolayer WS₂, with two interfaces", "formula": "W12H8O88S24Si42", "method": "A stack is periodic, with one perfect trigonal prismatic sheet of 12 formula units between the two faces of a film of the insulator. The film was melted and quenched alone by the learned potential PET-MAD, with every mass set to 25 u, and four hydrogens on each face, which extra anions balance (two H₂O in an oxide). Restraints kept it within 21 Å, the anions apart, and each hydrogen on an anion near its face. That potential, with D3's dispersion, laid the sheet on the film and set the stack's height. Then r²SCAN+rVV10 relaxed its atoms for up to about eight steps at Γ, and r²SCAN at one other k-point lined up the sheet and the film's middle by the potentials at their atoms. The insulator's edges are medians over 6 cells of the glass alone, which PET-MAD quenched and r²SCAN relaxed. They are from PBE0 with 1/ε∞ of exact exchange, in one snapshot of PET-MAD's zero-point and 300 K vibrations. The sheet is cut from the 2H crystal, as r²SCAN+rVV10 relaxes that. Its edges are the free sheet's in HSE06, each moved as spin–orbit coupling moves r²SCAN's. The code is our DFT code, but for the crystal, the spin–orbit shifts and the glass's ε∞, which are VASP's.", "check_against_measurements": {"summary": "This method failed its check, against 20 barriers for holes by photoemission on MoS₂ and WS₂ of one or more layers. A change of insulator was 1.31 eV off (root mean square), where 0.5 was allowed and predicting no change gives 1.28. The values were 1.0 eV off, and the worst, one each of TiO₂ and ZnO, 2.5 eV. Three changes of channel on silica were 0.95 eV off, against 0.57. Six conduction edges by internal photoemission were from 0.4 eV too low to 1.4 eV too high. These figures are from before hydrogen was tethered to the anions in the melt. The channel's gap, which the barrier for electrons subtracts, is unchecked, as are the density, the permittivity and the bonds.", "properties": {}}, "caveats": ["The barriers rest on the dipoles of the film's faces, which the potential and the assumed amount of hydrogen set, and the standard errors leave that out. The potential feels no long-range field, and nothing keeps a film unpolarised. So a stack's barriers are for the film's middle, between faces whose own can differ by 2 eV. An insulator that is grown on a sheet may meet it quite differently, and its screening of the sheet's gap isn't included.", "A stack has a gap if r²SCAN gives it over 0.3 eV at its one k-point. The others are averaged in, and the mean is unsound if they are the majority.", "By our own rule, a cell is partly crystallised if its cations' strongest Bragg peak is over half a perfect crystal's. Glassy ones have 0.15 to 0.4 of it, and some lie between.", "The hybrid's gaps of these glasses can miss those of real films by about 2 eV either way. Silica's is 9.9 eV against a measured 8.9 (Afanas'ev and Stesmans, 2000).", "The quick quench leaves defects in some films, such as molecules of water, or silicon with under four anions."], "against_photoemission": "In this design's mean, the barrier for holes is 0.62 eV above one group's measured value. In this design's estimate for four sheets, against channels of more than one layer, the insulator's conduction edge over the channel's valence edge is 0.86 eV above one group's measured value, and the barrier for holes is 0.50 eV above one group's measured value.", "this_stack": {"electron_barrier_ev": 4.153, "hole_barrier_ev": 3.587, "r2scan_gap_at_one_k_point_ev": 2.459}, "mean_of_all_stacks": {"electron_barrier_ev": 3.15, "hole_barrier_ev": 4.59, "percent_with_a_gap": 81.25}, "partly_crystallised": false, "strongest_bragg_peak_of_the_cations": 0.215, "closest_pair_across_without_hydrogen": {"atoms": "S–O", "angstrom": 3.01}, "hydrogens_on_no_anion": 0, "quench_ps": 13.8, "structure_from_learned_potential": {"lattice_angstrom": [[10.97, 0.0, 0.0], [-5.485, 9.5, 0.0], [0.0, 0.0, 27.289]], "sites_fractional": [["W", 0.159, 0.6918, 0.0582], ["S", 0.8264, 0.3585, 0.0015], ["S", 0.8261, 0.3589, 0.1159], ["W", 0.3265, 0.0269, 0.0586], ["S", 0.9925, 0.6921, 0.0012], ["S", 0.9933, 0.6927, 0.1155], ["W", 0.1601, 0.1937, 0.0592], ["S", 0.8273, 0.86, 0.0009], ["S", 0.826, 0.8582, 0.1151], ["W", 0.3262, 0.5252, 0.0581], ["S", 0.9934, 0.1925, 0.0016], ["S", 0.9921, 0.1923, 0.1161], ["W", 0.493, 0.8594, 0.0581], ["S", 0.1594, 0.5254, 0.001], ["S", 0.1611, 0.5271, 0.1155], ["W", 0.4931, 0.3589, 0.0585], ["S", 0.1596, 0.0283, 0.0024], ["S", 0.1594, 0.0254, 0.116], ["W", 0.6601, 0.6917, 0.0576], ["S", 0.3262, 0.3584, 0.0012], ["S", 0.3276, 0.3608, 0.116], ["W", 0.8262, 0.0255, 0.0585], ["S", 0.4923, 0.6923, 0.0006], ["S", 0.494, 0.6928, 0.1143], ["W", 0.6596, 0.192, 0.0586], ["S", 0.3256, 0.8599, 0.0014], ["S", 0.3256, 0.8594, 0.1147], ["W", 0.8257, 0.525, 0.0585], ["S", 0.4929, 0.192, 0.0011], ["S", 0.4929, 0.1921, 0.1159], ["W", 0.9927, 0.8589, 0.0583], ["S", 0.6597, 0.5246, 0.0009], ["S", 0.6596, 0.5262, 0.1155], ["W", 0.993, 0.3591, 0.0587], ["S", 0.6599, 0.0257, 0.0011], ["S", 0.6587, 0.0244, 0.1156], ["O", 0.3514, 0.205, 0.8695], ["Si", 0.3498, 0.1479, 0.4496], ["O", 0.6779, 0.7217, 0.7997], ["O", 0.8916, 0.9366, 0.408], ["Si", 0.8344, 0.7508, 0.8008], ["O", 0.5599, 0.8908, 0.6082], ["Si", 0.3587, 0.1071, 0.8272], ["Si", 0.9255, 0.2953, 0.7004], ["O", 0.2796, 0.4426, 0.4342], ["O", 0.631, 0.3446, 0.7114], ["Si", 0.8228, 0.4036, 0.4338], ["Si", 0.1917, 0.3769, 0.6548], ["Si", 0.4005, 0.5766, 0.4054], ["Si", 0.652, 0.5205, 0.3789], ["O", 0.6107, 0.7582, 0.5471], ["O", 0.9357, 0.5988, 0.5712], ["O", 0.4524, 0.7152, 0.4383], ["Si", 0.8577, 0.777, 0.4203], ["Si", 0.9699, 0.5815, 0.8013], ["O", 0.7112, 0.5943, 0.5518], ["Si", 0.4037, 0.702, 0.2471], ["Si", 0.2154, 0.7592, 0.7397], ["O", 0.6442, 0.0265, 0.2672], ["O", 0.7321, 0.361, 0.5347], ["O", 0.8384, 0.6076, 0.7912], ["Si", 0.149, 0.7887, 0.3965], ["O", 0.9919, 0.32, 0.7555], ["O", 0.8276, 0.2745, 0.3007], ["O", 0.0669, 0.0508, 0.3339], ["O", 0.5472, 0.7589, 0.2798], ["O", 0.9524, 0.843, 0.5826], ["O", 0.3036, 0.8018, 0.7902], ["Si", 0.4857, 0.2942, 0.297], ["Si", 0.8275, 0.6727, 0.5959], ["Si", 0.2027, 0.5915, 0.3297], ["O", 0.5205, 0.5368, 0.3954], ["O", 0.602, 0.422, 0.3308], ["Si", 0.0727, 0.8452, 0.8586], ["O", 0.2127, 0.9219, 0.3583], ["O", 0.0278, 0.2698, 0.6661], ["O", 0.0071, 0.7737, 0.4229], ["Si", 0.5935, 0.1218, 0.4144], ["O", 0.7485, 0.7204, 0.4671], ["O", 0.0643, 0.7007, 0.8429], ["O", 0.7318, 0.7508, 0.6266], ["Si", 0.1041, 0.9575, 0.7559], ["O", 0.3222, 0.7784, 0.8897], ["O", 0.1281, 0.6618, 0.3604], ["O", 0.3526, 0.9516, 0.5823], ["O", 0.6757, 0.2838, 0.6253], ["O", 0.3745, 0.136, 0.6843], ["O", 0.1073, 0.0372, 0.6461], ["O", 0.4322, 0.8199, 0.2057], ["O", 0.972, 0.2258, 0.8482], ["O", 0.6648, 0.9209, 0.7485], ["O", 0.9371, 0.8696, 0.7616], ["Si", 0.6212, 0.2409, 0.5693], ["Si", 0.9414, 0.3209, 0.3452], ["Si", 0.3811, 0.6543, 0.6923], ["Si", 0.3325, 0.0664, 0.5506], ["O", 0.6095, 0.0944, 0.5512], ["O", 0.9135, 0.4283, 0.8241], ["O", 0.9729, 0.3661, 0.5512], ["O", 0.4749, 0.1681, 0.4134], ["O", 0.2655, 0.6706, 0.2779], ["O", 0.5402, 0.9746, 0.4399], ["O", 0.4245, 0.197, 0.7787], ["O", 0.5607, 0.2068, 0.2785], ["Si", 0.0479, 0.0116, 0.5893], ["O", 0.7465, 0.1609, 0.7961], ["Si", 0.6628, 0.1559, 0.3014], ["Si", 0.9016, 0.4661, 0.5368], ["Si", 0.4129, 0.8287, 0.4594], ["O", 0.3372, 0.0387, 0.4918], ["O", 0.4294, 0.0163, 0.8451], ["O", 0.7796, 0.1479, 0.6993], ["Si", 0.3282, 0.3985, 0.4842], ["Si", 0.2331, 0.1468, 0.68], ["Si", 0.6918, 0.9079, 0.2743], ["O", 0.0911, 0.4272, 0.3205], ["O", 0.2625, 0.8007, 0.4373], ["O", 0.0026, 0.1323, 0.5751], ["O", 0.4701, 0.6599, 0.6453], ["O", 0.0706, 0.6155, 0.754], ["O", 0.3388, 0.6002, 0.3555], ["Si", 0.4969, 0.1934, 0.7252], ["O", 0.7287, 0.2358, 0.4443], ["O", 0.3683, 0.5537, 0.2208], ["Si", 0.3978, 0.8546, 0.8384], ["O", 0.3148, 0.7596, 0.6966], ["O", 0.5328, 0.0685, 0.7353], ["O", 0.7119, 0.4565, 0.4199], ["O", 0.2158, 0.108, 0.4146], ["O", 0.168, 0.8745, 0.7275], ["O", 0.4638, 0.22, 0.5656], ["O", 0.1613, 0.1114, 0.7355], ["Si", 0.9229, 0.0303, 0.3588], ["O", 0.1965, 0.4094, 0.598], ["O", 0.4756, 0.532, 0.5021], ["O", 0.9165, 0.8227, 0.8533], ["O", 0.2384, 0.5045, 0.6923], ["O", 0.1756, 0.9778, 0.8153], ["O", 0.5251, 0.8239, 0.8295], ["Si", 0.7468, 0.4102, 0.6648], ["Si", 0.2115, 0.0691, 0.3569], ["O", 0.2874, 0.3073, 0.6669], ["O", 0.3817, 0.2883, 0.4766], ["Si", 0.6024, 0.7655, 0.6073], ["O", 0.6244, 0.1061, 0.3574], ["O", 0.1879, 0.0651, 0.5568], ["Si", 0.4879, 0.9352, 0.5652], ["O", 0.422, 0.8301, 0.5183], ["O", 0.3416, 0.19, 0.3262], ["O", 0.1596, 0.9084, 0.9079], ["Si", 0.6378, 0.6506, 0.5143], ["O", 0.1807, 0.325, 0.5132], ["O", 0.9302, 0.4949, 0.4772], ["O", 0.7937, 0.9466, 0.3208], ["O", 0.7673, 0.8977, 0.2244], ["O", 0.9397, 0.1837, 0.3686], ["O", 0.891, 0.4168, 0.685], ["O", 0.4506, 0.3529, 0.2479], ["O", 0.4585, 0.6652, 0.7449], ["O", 0.7797, 0.681, 0.3718], ["Si", 0.6801, 0.0737, 0.7451], ["Si", 0.9077, 0.2831, 0.8067], ["Si", 0.0777, 0.3019, 0.5588], ["O", 0.9114, 0.409, 0.3856], ["Si", 0.578, 0.7799, 0.7799], ["O", 0.7844, 0.5633, 0.6459], ["H", 0.858, 0.9759, 0.2163], ["H", 0.4031, 0.4069, 0.2502], ["H", 0.4866, 0.9163, 0.2168], ["H", 0.435, 0.5623, 0.1961], ["H", 0.3579, 0.7258, 0.9066], ["H", 0.3274, 0.1662, 0.9021], ["H", 0.2129, 0.864, 0.9189], ["H", 0.0722, 0.2777, 0.8529]]}, "structure_after_r2scan": {"lattice_angstrom": [[10.97, 0.0, 0.0], [-5.485, 9.5, 0.0], [0.0, 0.0, 27.289]], "sites_fractional": [["W", 0.1805, 0.7438, 0.0561], ["S", 0.8473, 0.4102, 0.9985], ["S", 0.847, 0.41, 0.1135], ["W", 0.3474, 0.0783, 0.0558], ["S", 0.0128, 0.742, 0.9987], ["S", 0.0137, 0.7442, 0.1133], ["W", 0.1805, 0.2445, 0.056], ["S", 0.8482, 0.9112, 0.9976], ["S", 0.8477, 0.9102, 0.1125], ["W", 0.3476, 0.5774, 0.0557], ["S", 0.0142, 0.2446, 0.9983], ["S", 0.0134, 0.2436, 0.1134], ["W", 0.5143, 0.9105, 0.0559], ["S", 0.1805, 0.5772, 0.9984], ["S", 0.1813, 0.5776, 0.1136], ["W", 0.5144, 0.4107, 0.0555], ["S", 0.1812, 0.0796, 0.9985], ["S", 0.1802, 0.0772, 0.1134], ["W", 0.6813, 0.7438, 0.055], ["S", 0.3472, 0.4106, 0.9982], ["S", 0.3481, 0.4108, 0.1131], ["W", 0.8473, 0.0771, 0.0555], ["S", 0.5137, 0.7439, 0.9979], ["S", 0.5159, 0.7437, 0.1127], ["W", 0.6805, 0.2434, 0.0559], ["S", 0.3477, 0.9114, 0.999], ["S", 0.3474, 0.9118, 0.1131], ["W", 0.8468, 0.5765, 0.056], ["S", 0.5143, 0.2439, 0.9981], ["S", 0.5142, 0.2444, 0.1134], ["W", 0.0143, 0.9108, 0.0553], ["S", 0.6812, 0.5766, 0.9979], ["S", 0.6803, 0.5777, 0.1132], ["W", 0.0141, 0.4108, 0.056], ["S", 0.6805, 0.0771, 0.9982], ["S", 0.6808, 0.0767, 0.1135], ["O", 0.3592, 0.2046, 0.8675], ["Si", 0.3421, 0.1313, 0.4493], ["O", 0.6817, 0.7182, 0.8023], ["O", 0.8792, 0.9179, 0.4076], ["Si", 0.8384, 0.7486, 0.803], ["O", 0.5547, 0.8761, 0.6081], ["Si", 0.3627, 0.1024, 0.8264], ["Si", 0.9258, 0.2855, 0.7024], ["O", 0.2694, 0.4239, 0.4354], ["O", 0.6345, 0.3307, 0.7108], ["Si", 0.8123, 0.3842, 0.4336], ["Si", 0.19, 0.3634, 0.6564], ["Si", 0.3895, 0.5576, 0.406], ["Si", 0.6416, 0.5014, 0.38], ["O", 0.6035, 0.7416, 0.5473], ["O", 0.9295, 0.5833, 0.57], ["O", 0.4405, 0.6958, 0.4391], ["Si", 0.8479, 0.7593, 0.4201], ["Si", 0.9707, 0.577, 0.8046], ["O", 0.7043, 0.5783, 0.5523], ["Si", 0.3879, 0.6888, 0.2469], ["Si", 0.2139, 0.7471, 0.7413], ["O", 0.6351, 0.0107, 0.2664], ["O", 0.7248, 0.3459, 0.5334], ["O", 0.84, 0.6037, 0.7944], ["Si", 0.1387, 0.7699, 0.3974], ["O", 0.9856, 0.3119, 0.7585], ["O", 0.8184, 0.2592, 0.2993], ["O", 0.0557, 0.03, 0.3342], ["O", 0.5314, 0.7449, 0.2793], ["O", 0.9475, 0.8289, 0.5824], ["O", 0.3037, 0.7898, 0.7913], ["Si", 0.475, 0.276, 0.2979], ["Si", 0.8227, 0.6588, 0.5957], ["Si", 0.1917, 0.573, 0.3307], ["O", 0.5103, 0.5186, 0.3963], ["O", 0.5912, 0.4007, 0.3324], ["Si", 0.078, 0.8454, 0.8596], ["O", 0.2026, 0.9024, 0.3588], ["O", 0.0293, 0.2537, 0.6711], ["O", 0.997, 0.7564, 0.4234], ["Si", 0.584, 0.1042, 0.4134], ["O", 0.7405, 0.7037, 0.4675], ["O", 0.0675, 0.6987, 0.8452], ["O", 0.7274, 0.7374, 0.6263], ["Si", 0.1071, 0.9508, 0.7559], ["O", 0.3253, 0.7745, 0.8912], ["O", 0.1166, 0.6413, 0.3622], ["O", 0.3466, 0.9368, 0.5824], ["O", 0.6766, 0.2722, 0.6244], ["O", 0.3761, 0.1245, 0.6828], ["O", 0.106, 0.0189, 0.6462], ["O", 0.4105, 0.8064, 0.2061], ["O", 0.9577, 0.2147, 0.8517], ["O", 0.6699, 0.9156, 0.7504], ["O", 0.9402, 0.8641, 0.7626], ["Si", 0.6165, 0.2272, 0.5691], ["Si", 0.93, 0.3023, 0.3443], ["Si", 0.3808, 0.6406, 0.6942], ["Si", 0.3272, 0.0518, 0.5505], ["O", 0.6035, 0.0798, 0.5514], ["O", 0.9126, 0.4237, 0.8279], ["O", 0.9642, 0.3488, 0.5505], ["O", 0.4656, 0.1508, 0.4126], ["O", 0.251, 0.6543, 0.2791], ["O", 0.5292, 0.9553, 0.438], ["O", 0.4273, 0.1891, 0.7771], ["O", 0.5504, 0.1907, 0.2776], ["Si", 0.0441, 0.9974, 0.5899], ["O", 0.7396, 0.1556, 0.7967], ["Si", 0.6537, 0.1403, 0.3002], ["Si", 0.895, 0.4503, 0.5358], ["Si", 0.4034, 0.8115, 0.4594], ["O", 0.3322, 0.0238, 0.4919], ["O", 0.4297, 0.009, 0.8446], ["O", 0.7781, 0.1404, 0.7005], ["Si", 0.3219, 0.3822, 0.4852], ["Si", 0.2339, 0.1337, 0.6783], ["Si", 0.6797, 0.8903, 0.2736], ["O", 0.0815, 0.4086, 0.3209], ["O", 0.2517, 0.7833, 0.4387], ["O", 0.0004, 0.1207, 0.5779], ["O", 0.4671, 0.6468, 0.6462], ["O", 0.0679, 0.6059, 0.7566], ["O", 0.3281, 0.5807, 0.3559], ["Si", 0.4974, 0.1809, 0.7241], ["O", 0.7185, 0.2164, 0.4443], ["O", 0.3534, 0.542, 0.2198], ["Si", 0.3988, 0.8475, 0.8393], ["O", 0.3091, 0.741, 0.6979], ["O", 0.5284, 0.0527, 0.7347], ["O", 0.7016, 0.4385, 0.4213], ["O", 0.2061, 0.0892, 0.415], ["O", 0.1706, 0.8655, 0.729], ["O", 0.4584, 0.2051, 0.5662], ["O", 0.1651, 0.1036, 0.7341], ["Si", 0.9108, 0.0105, 0.3581], ["O", 0.183, 0.4018, 0.6008], ["O", 0.4693, 0.5155, 0.5027], ["O", 0.9222, 0.8237, 0.8548], ["O", 0.2438, 0.4865, 0.6962], ["O", 0.1793, 0.974, 0.8151], ["O", 0.5272, 0.8185, 0.8307], ["Si", 0.7491, 0.3983, 0.664], ["Si", 0.2006, 0.0493, 0.3573], ["O", 0.2863, 0.2916, 0.6618], ["O", 0.3747, 0.272, 0.4763], ["Si", 0.597, 0.7507, 0.6074], ["O", 0.6164, 0.0912, 0.3564], ["O", 0.1827, 0.0509, 0.5566], ["Si", 0.482, 0.9205, 0.5652], ["O", 0.4168, 0.8161, 0.5183], ["O", 0.3303, 0.1696, 0.3263], ["O", 0.169, 0.915, 0.9077], ["Si", 0.6311, 0.6341, 0.5146], ["O", 0.1799, 0.3125, 0.5169], ["O", 0.9235, 0.4769, 0.4761], ["O", 0.7824, 0.9255, 0.3198], ["O", 0.755, 0.8782, 0.224], ["O", 0.927, 0.1638, 0.3673], ["O", 0.8952, 0.4071, 0.6835], ["O", 0.4388, 0.3395, 0.2501], ["O", 0.4633, 0.6592, 0.7463], ["O", 0.7695, 0.6615, 0.372], ["Si", 0.6782, 0.0652, 0.746], ["Si", 0.9002, 0.2763, 0.8094], ["Si", 0.0719, 0.2896, 0.5606], ["O", 0.8977, 0.3889, 0.3847], ["Si", 0.5813, 0.7746, 0.7816], ["O", 0.7844, 0.5514, 0.6457], ["H", 0.8556, 0.9204, 0.2245], ["H", 0.3784, 0.3795, 0.2537], ["H", 0.4639, 0.9027, 0.217], ["H", 0.4309, 0.5449, 0.2022], ["H", 0.3595, 0.7194, 0.9074], ["H", 0.3321, 0.1677, 0.9002], ["H", 0.223, 0.8718, 0.9192], ["H", 0.027, 0.2783, 0.8744]]}, "definitions": "The barrier for holes is the channel's valence edge less the insulator's, and that for electrons is the insulator's conduction edge less the channel's. By our own rule, the glass's valence edge passes over one filled level for every 20 anions, which in oxides usually puts it 0.2 to 0.7 eV under the highest, and with nitrogen can put it further. Its conduction edge passes over up to as many empty levels that are spread over fewer than ten atoms.", "run_times": ["r²SCAN and HSE06 on the channel in our DFT code, 2 runs (3 to 12 atoms): 22 to 28 s each on 16 vCPUs (AMD EPYC, Intel Xeon).", "melt, quench and vibrations of the glass with PET-MAD, 6 runs (117 atoms): 2,438 to 2,602 s each on 4 vCPUs (AMD EPYC).", "r²SCAN relaxation of the glass in our DFT code, 6 runs (117 atoms): 114 to 294 s each on 16 vCPUs (AMD EPYC, Intel Xeon).", "levels of the glass in our DFT code, once with HSE06 and twice with dielectric-dependent PBE0, 6 runs (117 atoms): 205 to 374 s each on 16 vCPUs (AMD EPYC, Intel Xeon).", "melt and quench of the film with PET-MAD, 16 runs (138 atoms): 1,742 to 2,291 s each on 4 vCPUs (AMD EPYC).", "relaxation of the sheet on the film with PET-MAD and D3, 16 runs (174 atoms): 296 to 808 s each on 4 vCPUs (AMD EPYC, Intel Xeon).", "r²SCAN+rVV10 relaxation of the stack in our DFT code, 16 runs (174 atoms): 62 to 359 s each on 16 vCPUs (AMD EPYC, Intel Xeon)."]}